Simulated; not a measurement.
{"material": "amorphous SiO₂/largely crystalline HfO₂ with an oxide layer of 75% Pb and 25% Th", "family": "dipole layers between amorphous silica and largely crystalline hafnia", "design": {"dopant": "Pb", "codopant": "Th", "share": 25}, "added_cations_1e14_per_cm2": {"Pb": 5.44, "Th": 1.81}, "method": "Learned potentials made this structure. NEP89 quenched the two films, and PET-MAD relaxed them, and then, with every mass set to 25 u, melted the middle of the stack at 5000 K, held it at 3200 K for 4.5 ps, cooled it to 1400 K in 9 ps and then to 100 K, and relaxed it. r²SCAN at 500 eV (PAW, Γ point, dipole correction) then relaxed it for up to 12 steps, towards 0.12 eV/Å. Atoms tagged 0 stayed where the potentials put them, and those tagged 2 moved as one body. The undoped stacks' and crystalline oxides' values were calculated beforehand in the DFT code, with the same PAW files. A threshold shift is the vacuum step of a blank, which is the same stack with a layer of HfO₂, less this stack's.", "check_against_measurements": "This method missed its check: for six elements, differences between mean shifts were 0.32 V off, where 0.25 was allowed and predicting no change gives 0.44. That supports a large change's direction, and not its size. The other quantities are unchecked. No measured shift was compared for Pb. No measured shift was compared for Th.", "limits": "There is no silicon channel, gate metal or fixed charge, and the layer was put at the interface by hand. The potentials have no explicit long-range electrostatics. PET-MAD's energies favour large dipoles more than r²SCAN's do, so it probably exaggerates differences between layers. The slab's free faces can set its gap. The melt's height is fixed by an assumed volume for each oxide, which the added thickness mostly repeats.", "note": "This is one small glass. Its step scatters from glass to glass by 0.6 to 1.2 V, depending on the layer, so only the mean of many is a prediction. A state's shares are as the DFT code divides it among the atoms, and another division would give other shares.", "zero_of_the_shifts": "The blank only adds HfO₂ to HfO₂, which should shift nothing, yet its vacuum step lies 0.26 ± 0.05 V from that of the stack with no layer, for an unknown cause. So the zero of these shifts is unsure by about that much, and those from the blank were mostly more negative than the measured ones.", "threshold_shift_of_all_cells_V": {"mean": -0.705, "standard_error": 0.078, "cells": 128, "mean_from_the_stack_with_no_layer": -0.44}, "r2SCAN": {"vacuum_step_hafnia_less_silica_eV": -2.678, "slab_gap_eV": 2.86, "highest_filled_state_shares": {"O": 0.74, "Si": 0.04, "Hf": 0.0, "Pb": 0.22, "Th": 0.0}, "lowest_empty_state_shares": {"O": 0.41, "Si": 0.0, "Hf": 0.59, "Pb": 0.0, "Th": 0.0}, "threshold_shift_V": 1.185, "largest_force_left_eV_per_angstrom": 0.715, "dopants": {"Pb": {"effective_coordination_number": 3.66, "oxygen_bond_angstrom": 2.4, "share_of_its_oxygens_on_Si": 0.83, "share_of_its_oxygens_on_Hf": 0.17}, "Th": {"effective_coordination_number": 6.84, "oxygen_bond_angstrom": 2.381, "share_of_its_oxygens_on_Si": 0.43, "share_of_its_oxygens_on_Hf": 0.71}}, "Si_O_Si_bridges": 38, "oxygens_on_one_Si": 20, "O_O_bonds": 0}, "HSE06_on_that_structure": {"vacuum_step_hafnia_less_silica_eV": -2.869, "slab_gap_eV": 3.571}, "structure_from_the_learned_potentials": {"cell_angstrom": [10.5, 10.5, 30.0], "elements": "O Si Si O O Si Si O O Si O O Si O O O O O Si O O O O O O O O O Si O O Si O O O Si Si O O O Si O O O Si O O Si O O Si Si Si O Si O O O O Si O O Si Si Si O Si Si O O O O Hf Hf O Hf Hf O O O Hf Hf O O O O O O O O O O Hf O O O Hf Hf Hf O O O O O O Hf O Hf O O O O O O O O O Hf Hf Hf O O O Hf O O O Hf O O Hf Hf Hf O O Hf O O Hf O O Hf O Hf Pb O O Pb O Pb O O O Th O Pb O O O Th Pb Pb", "tags": "100010111110100100110000101010101110111100001000010111000110101000100110121112112212122212122221121221112221121211222221211111121211212222111122111111111111111111", "positions_angstrom": [[10.379, 10.462, 10.216], [2.773, 7.508, 6.241], [5.548, 6.995, 7.045], [3.584, 1.217, 7.986], [2.109, 1.394, 10.199], [3.217, 6.475, 8.751], [1.625, 7.596, 11.025], [5.858, 9.957, 16.047], [0.797, 0.998, 12.363], [5.698, 5.907, 15.383], [8.615, 2.54, 9.246], [2.497, 7.604, 7.84], [10.24, 0.794, 15.925], [8.548, 8.969, 6.083], [0.393, 4.509, 6.819], [2.818, 6.137, 17.078], [6.854, 7.806, 7.557], [10.115, 5.268, 9.182], [3.566, 1.559, 9.555], [2.104, 4.88, 14.83], [9.142, 8.653, 8.653], [6.147, 5.694, 6.283], [2.276, 0.732, 5.853], [8.913, 0.657, 7.62], [2.233, 3.166, 12.352], [10.33, 0.14, 5.476], [0.169, 3.108, 10.754], [8.212, 4.478, 7.527], [0.384, 10.048, 11.72], [4.796, 1.503, 5.703], [8.47, 4.481, 11.166], [2.027, 4.667, 6.773], [2.918, 6.865, 10.316], [4.607, 0.576, 10.331], [6.276, 2.569, 10.422], [0.05, 9.358, 9.074], [5.376, 3.76, 9.76], [1.38, 0.966, 15.805], [6.448, 5.368, 14.065], [9.405, 0.625, 14.612], [6.69, 4.342, 6.984], [7.545, 0.778, 5.36], [4.416, 7.71, 6.089], [2.776, 3.269, 6.363], [6.096, 0.998, 10.86], [5.593, 3.934, 8.126], [2.401, 5.958, 5.805], [9.656, 5.201, 7.635], [9.346, 6.672, 7.024], [6.294, 0.811, 12.423], [8.824, 0.057, 6.088], [1.374, 2.219, 11.382], [2.969, 4.809, 16.143], [0.707, 8.046, 9.777], [1.202, 10.078, 6.181], [2.55, 5.073, 8.261], [4.798, 6.534, 8.405], [0.984, 6.674, 12.188], [3.887, 3.12, 9.809], [6.364, 1.635, 6.116], [5.502, 5.043, 10.685], [6.475, 1.238, 7.699], [9.382, 3.82, 10.034], [3.366, 1.736, 6.47], [7.773, 1.135, 8.682], [0.888, 9.844, 7.771], [5.688, 1.072, 15.897], [8.456, 7.984, 7.349], [6.737, 3.186, 5.872], [10.078, 9.896, 16.859], [7.28, 0.277, 9.956], [1.851, 8.677, 5.587], [6.093, 0.768, 19.238], [4.677, 2.294, 24.215], [9.668, 2.473, 20.363], [8.132, 8.865, 20.529], [1.008, 3.517, 20.492], [2.926, 1.145, 24.639], [1.781, 9.117, 11.738], [9.953, 4.893, 21.012], [2.924, 10.211, 23.111], [6.429, 10.21, 23.11], [10.097, 6.999, 17.036], [4.676, 3.546, 22.633], [8.216, 5.124, 18.938], [6.428, 8.837, 24.58], [9.927, 8.836, 24.591], [8.187, 8.798, 22.628], [1.372, 7.369, 18.862], [2.924, 6.398, 24.64], [4.717, 4.74, 18.964], [4.676, 0.822, 22.824], [9.924, 4.956, 23.116], [8.176, 6.074, 22.82], [6.427, 1.145, 24.638], [4.278, 1.794, 19.696], [8.206, 3.831, 20.551], [4.676, 7.544, 24.212], [6.3, 5.978, 18.821], [1.168, 8.798, 22.628], [8.179, 3.548, 22.631], [10.012, 9.938, 20.968], [4.793, 9.774, 18.752], [7.902, 10.247, 19.059], [1.175, 0.825, 22.822], [2.923, 4.957, 23.118], [4.675, 6.072, 22.825], [1.344, 8.727, 20.451], [6.63, 7.558, 20.097], [6.428, 3.586, 24.586], [1.331, 9.853, 18.759], [8.178, 0.825, 22.819], [2.972, 9.83, 20.981], [1.515, 2.041, 19.294], [1.175, 3.547, 22.636], [2.922, 8.837, 24.579], [6.426, 6.396, 24.638], [8.178, 2.292, 24.213], [6.426, 4.958, 23.115], [4.735, 8.523, 16.86], [4.677, 8.797, 22.628], [6.479, 6.11, 16.854], [3.031, 7.301, 20.668], [10.059, 6.15, 18.758], [6.405, 4.862, 20.963], [4.569, 4.704, 15.646], [9.59, 7.605, 20.018], [8.178, 7.544, 24.211], [6.594, 1.994, 14.946], [9.922, 3.584, 24.589], [2.92, 5.944, 19.106], [4.625, 8.61, 20.43], [1.173, 7.545, 24.212], [2.932, 4.431, 20.857], [9.923, 6.392, 24.64], [9.926, 10.206, 23.113], [9.926, 1.141, 24.64], [1.174, 6.073, 22.824], [4.818, 3.468, 20.528], [4.132, 1.406, 15.459], [6.266, 9.994, 21.009], [1.003, 8.479, 16.974], [2.926, 3.587, 24.591], [1.175, 2.291, 24.218], [2.554, 10.165, 14.245], [2.993, 9.335, 16.662], [5.712, 1.595, 17.459], [0.706, 4.559, 13.23], [4.926, 7.336, 15.281], [4.858, 3.19, 13.722], [9.721, 9.298, 12.485], [1.104, 4.844, 18.989], [2.784, 3.484, 17.08], [2.981, 1.403, 17.6], [6.744, 2.448, 20.189], [8.175, 1.841, 13.301], [1.123, 8.506, 14.98], [9.772, 1.917, 17.011], [4.61, 7.294, 18.631], [10.011, 0.783, 18.884], [9.947, 7.646, 13.834], [7.066, 6.085, 11.738]]}, "structure_after_r2SCAN": {"cell_angstrom": [10.5, 10.5, 30.0], "elements": "O Si Si O O Si Si O O Si O O Si O O O O O Si O O O O O O O O O Si O O Si O O O Si Si O O O Si O O O Si O O Si O O Si Si Si O Si O O O O Si O O Si Si Si O Si Si O O O O Hf Hf O Hf Hf O O O Hf Hf O O O O O O O O O O Hf O O O Hf Hf Hf O O O O O O Hf O Hf O O O O O O O O O Hf Hf Hf O O O Hf O O O Hf O O Hf Hf Hf O O Hf O O Hf O O Hf O Hf Pb O O Pb O Pb O O O Th O Pb O O O Th Pb Pb", "tags": "100010111110100100110000101010101110111100001000010111000110101000100110121112112212122212122221121221112221121211222221211111121211212222111122111111111111111111", "positions_angstrom": [[10.416, 10.441, 10.242], [2.773, 7.508, 6.241], [5.548, 6.995, 7.045], [3.584, 1.217, 7.986], [2.048, 1.581, 10.071], [3.217, 6.475, 8.751], [1.619, 7.569, 10.998], [6.355, 10.819, 15.604], [1.082, 0.972, 12.3], [6.208, 7.037, 14.843], [8.662, 2.537, 9.273], [2.497, 7.604, 7.84], [10.875, 1.99, 15.45], [8.548, 8.969, 6.083], [0.393, 4.509, 6.819], [3.395, 6.926, 16.536], [6.854, 7.806, 7.557], [10.115, 5.268, 9.182], [3.544, 1.628, 9.521], [2.97, 5.176, 14.346], [9.142, 8.653, 8.653], [6.147, 5.694, 6.283], [2.276, 0.732, 5.853], [8.913, 0.657, 7.62], [2.322, 3.23, 12.327], [10.33, 0.14, 5.476], [0.165, 3.19, 10.89], [8.212, 4.478, 7.527], [0.468, 10.068, 11.746], [4.796, 1.503, 5.703], [8.469, 4.485, 11.169], [2.027, 4.667, 6.773], [2.928, 6.846, 10.314], [4.515, 0.571, 10.28], [6.273, 2.52, 10.38], [0.05, 9.358, 9.074], [5.425, 3.778, 9.766], [1.998, 1.653, 15.398], [7.274, 6.786, 13.691], [10.152, 2.297, 14.082], [6.69, 4.342, 6.984], [7.545, 0.778, 5.36], [4.416, 7.71, 6.089], [2.776, 3.269, 6.363], [6.011, 0.939, 10.832], [5.593, 3.934, 8.126], [2.401, 5.958, 5.805], [9.656, 5.201, 7.635], [9.346, 6.672, 7.024], [6.106, 0.774, 12.39], [8.824, 0.057, 6.088], [1.416, 2.291, 11.369], [3.765, 5.552, 15.731], [0.697, 8.018, 9.752], [1.202, 10.078, 6.181], [2.55, 5.073, 8.261], [4.798, 6.534, 8.405], [0.969, 6.64, 12.141], [3.922, 3.167, 9.849], [6.364, 1.635, 6.116], [5.597, 5.039, 10.717], [6.475, 1.238, 7.699], [9.414, 3.845, 10.044], [3.366, 1.736, 6.47], [7.773, 1.135, 8.682], [0.888, 9.844, 7.771], [6.163, 1.932, 15.347], [8.456, 7.984, 7.349], [6.737, 3.186, 5.872], [10.378, 11.127, 16.339], [7.25, 0.262, 9.939], [1.851, 8.677, 5.587], [6.578, 1.902, 18.715], [5.138, 3.485, 23.7], [10.136, 3.682, 19.849], [8.615, 10.04, 20.033], [1.504, 4.641, 19.97], [3.387, 2.337, 24.124], [1.811, 9.076, 11.7], [10.418, 6.097, 20.492], [3.384, 11.402, 22.597], [6.89, 11.401, 22.595], [10.357, 8.23, 16.684], [5.137, 4.738, 22.118], [8.67, 6.302, 18.414], [6.89, 10.028, 24.065], [10.388, 10.027, 24.076], [8.648, 9.99, 22.114], [1.865, 8.471, 18.27], [3.385, 7.589, 24.126], [5.243, 5.873, 18.455], [5.138, 2.013, 22.309], [10.385, 6.147, 22.601], [8.637, 7.266, 22.306], [6.888, 2.336, 24.123], [4.812, 2.911, 19.238], [8.669, 5.022, 20.04], [5.137, 8.736, 23.697], [6.773, 7.17, 18.342], [1.629, 9.99, 22.114], [8.64, 4.74, 22.116], [10.451, 11.165, 20.47], [5.186, 10.952, 18.293], [8.398, 11.385, 18.561], [1.636, 2.017, 22.308], [3.384, 6.149, 22.604], [5.136, 7.263, 22.31], [1.78, 9.813, 19.934], [7.154, 8.719, 19.575], [6.889, 4.778, 24.071], [1.732, 10.981, 18.276], [8.639, 2.017, 22.305], [3.404, 10.99, 20.475], [2.024, 3.089, 18.934], [1.636, 4.738, 22.121], [3.383, 10.029, 24.065], [6.887, 7.588, 24.124], [8.639, 3.483, 23.699], [6.887, 6.15, 22.6], [5.241, 9.359, 16.294], [5.138, 9.988, 22.114], [6.804, 7.562, 16.378], [3.426, 8.459, 20.162], [10.531, 7.304, 18.361], [6.873, 6.04, 20.472], [5.332, 5.684, 15.206], [10.196, 8.803, 19.644], [8.639, 8.736, 23.696], [7.011, 2.758, 14.309], [10.383, 4.776, 24.075], [3.386, 7.033, 18.554], [5.029, 9.787, 19.934], [1.634, 8.737, 23.698], [3.414, 5.603, 20.322], [10.384, 7.584, 24.126], [10.387, 11.398, 22.599], [10.387, 2.332, 24.126], [1.635, 7.264, 22.31], [5.305, 4.618, 19.995], [4.562, 2.175, 15.022], [6.75, 11.148, 20.509], [1.336, 9.679, 16.479], [3.387, 4.778, 24.076], [1.636, 3.483, 23.703], [3.111, 10.613, 13.757], [3.443, 10.104, 16.256], [6.292, 2.548, 16.887], [0.916, 4.673, 13.46], [5.19, 8.3, 14.626], [4.577, 3.72, 13.152], [9.755, 9.506, 12.604], [1.55, 5.944, 18.455], [3.6, 4.327, 16.784], [3.497, 2.202, 17.193], [7.249, 3.646, 19.576], [8.234, 2.006, 12.609], [1.461, 9.241, 14.584], [10.72, 3.179, 16.575], [5.038, 8.417, 18.222], [10.48, 1.977, 18.411], [10.193, 7.879, 13.963], [7.288, 6.402, 11.299]]}, "run_times": ["melt and quench of 2 cells with the learned potential PET-MAD, 64 runs (162 atoms): 2,107 to 6,017 s each on 4 vCPUs (AMD EPYC, Intel Xeon).", "r²SCAN relaxation, 128 runs (162 atoms): 150 to 1,161 s each on 16 vCPUs (AMD EPYC, Intel Xeon).", "HSE06 single point, 4 runs (162 atoms): 513 to 1,019 s each on 16 vCPUs (AMD EPYC, Intel Xeon)."]}